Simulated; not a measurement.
{"subject": "A step of wet etching: the Ge–O bond of Ge(OH)₃–OGeH₃, attacked in water by HF with H₃O⁺, with 3 further water molecules", "context": "The cluster is a free molecule that stands for one site of GeO₂, with no lattice to hold it. The etchant is met in acidified HF. Clusters and etchants are crossed systematically, so this needn't be a workable etch, and one step's rate isn't a film's etch rate.", "cluster_smiles": "[OH][Ge:1]([OH])([OH])[O:2][GeH3]", "etchant_smiles": "[FH:3].[OH3+]", "numbered_atoms": "1 is the centre, 2 leaves it, and 3 or an atom like it attacks. Protons on N, O, S and halogens are free to move, so the names are of the starting forms.", "total_charge": 1, "method": {"search": "A learned potential (OrbMol-v2), with a correction for the solvent that we fitted to DFT, searched at random for the complexes, intermediates and saddles, with protons passing directly or by way of the other molecules. It kept only paths on which the named etchant breaks the named bond, though a water may bind the centre too, and which leave the cluster's other bonds whole. So an attack by another of the molecules, on another bond or on a capping group may be faster. Most of that search ran on a quicker network that we taught to copy the potential, which then refined the lowest. All structures are closed shells, so no path by way of radicals, or of the solid's own electrons and holes, was searched.", "structures_and_vibrations": "B3LYP-D4 in PySCF, in a C-PCM continuum of water with SMD's radii (but at least 2 Å for metals), then converged the lowest candidates, followed each saddle downhill to both its ends by relaxations in short steps, and gave the vibrations, by differences of its forces. Its basis is def2-SVP on H to F, and def2-TZVP on heavier atoms without the main groups' f functions, with diffuse functions on N, chalcogens and halogens. Every structure, vibration and energy here is from DFT or beyond. ", "energies": "Final energies are single points by PySCF, in the def2-TZVPD basis with density fitting, in SMD's continuum of water at 25 °C, with SMD18's radii for Br and I and at least 2 Å for each metal. Elements past Kr have def2's scalar-relativistic core potentials, and there is no other relativity, no spin–orbit coupling and no counterpoise correction. The second continuum is C-PCM, with 1.2 times the van der Waals radii (1.32 Å for H, and at least 2.4 Å for metals) and no surface tensions. The values in a vacuum are on the same structures. There most ions with two or more negative charges don't bind their last electrons, which only the basis holds in. CCSD(T) is a composite estimate of its basis limit in a vacuum, with ωB97M-V's solvation energy added: Hartree–Fock in quadruple zeta, MP2's correlation extrapolated from triple and quadruple zeta (both by PySCF), and Psi4's DLPNO-CCSD(T) less its local MP2 in triple zeta, with its normal cut-offs, but for a tight one on pairs and looser ones on triples. The bases are jun-cc-pV(n+d)Z for H, B to F and Al to Cl, cc-pwCVnZ for the d block, and aug-cc-pwCVnZ less its highest diffuse shell for the heavier p block, with core potentials from Cu on. The d block's outer cores and the heavier p block's d shells are correlated, and other cores are frozen. On 14 small reactions of ours, the local approximation was 0.014 eV (0.6% of their mean size) from canonical CCSD(T) on average, and at most 0.04 eV (3%), and bound every complex a little too weakly.", "charges_and_bond_orders": "Charges, Wiberg's bond orders (both in intrinsic atomic orbitals) and frontier levels are ωB97M-V's in SMD. Atoms are numbered by their lines in that point's own structure, and angles are in degrees.", "free_energies": "A free energy adds to each method's energy the zero-point and thermal terms of a rigid rotor and harmonic oscillator, with Grimme's free-rotor entropy for soft modes, at 1 mol/L. Each state is the lowest arrangement that was found for it, with no symmetry number or entropy of conformers, so values are for one bond. Changes of conformer and of hydrogen bonds, the moves of protons away from an intermediate's centre or within the reactants' and products' complexes, and a metal's uptake of water are all taken to be fast.", "barriers_and_rates": "The barrier is the largest rise in free energy along the path, from the separate reactants, their complex, or any intermediate that is reached before that rise's top. B3LYP-D4, with estimated thermal terms, judges which minima off the path are so reached. But where such a minimum seemed deep enough to raise the barrier, and its way in lay within about 30 kJ/mol of that top, ωB97M-V at 25 °C settles it for all methods. Every method's barrier is along the path that is lowest by ωB97M-V, which needn't be its own lowest. Rates are Eyring's, with no tunnelling or recrossing. The continuum is that of pure water at 25 °C at every temperature, which is a rough stand-in for a hot or concentrated bath, and its own entropy is counted in the energy. Bringing molecules together costs a gas's entropy here, so a barrier from the separate reactants probably grows too fast with temperature, by roughly 15 kJ/mol in 100 K, and these rates give no reliable activation energy."}, "known_errors": "These calculations missed their check against measurements, in every method. On 31 measured rates of molecules in water, ωB97M-V's barriers are 13 kJ/mol (17%) off on average, which is over a hundredfold in rate. It orders 49 of 53 clearly different pairs of molecules' rates rightly, but its differences are about as far off as the measured ones are large. Against 19 etch rates of Si, Ge and their compounds, each taken as one site's barrier, it's 27 kJ/mol (30%) off, and orders only 16 of 21 clear pairs rightly, so it doesn't predict selectivities. Its 22 activation energies are 30 kJ/mol (51%) too low on average. No molecule tested an oxidation, fluoride's attack on Si, or any bond of Si or Ge but Si–O, and nothing tested HfO₂, ZrO₂, a low-k film or any III–V compound but AlN. In our own tests, three new searches in place of the one, with an earlier and less thorough way of following them up, moved 102 barriers by 4 kJ/mol (6%) on average, 13 of them by over 10, and by at most 26. Converging and vibrating the structures again in a triple-zeta basis on every atom moved 21 smaller cases' barriers by 1.2 kJ/mol (1.4%) on average, and by at most 4. The forces leave out the grid's response. Adding it, on a finer grid, moved 34 structures' free energies by 0.3 kJ/mol on average (0.4% of a typical barrier), and by at most 3.", "separate_reactants": {"about": "The zero of every level is the cluster alone at 1 mol/L, and the etchant together with its waters at 1 mol/L, each in the continuum. That leaves out the coming together of HF and H₃O⁺ from a dilute bath, whose free energy is +21 kJ/mol by ωB97M-V at 1 mol/L, from three waters round each.", "cluster": {"centre": "Ge2", "centre's_charge": 1.78, "centre's_neighbours": [{"atoms": "Ge2–O5", "group": "O(Ge), which leaves", "length_ang": 1.753, "bond_order": 0.81, "charge": -0.94, "hydrogen_bonds_accepted": 0}, {"atoms": "Ge2–O1", "group": "OH", "length_ang": 1.778, "bond_order": 0.77, "charge": -0.87, "hydrogen_bonds_accepted": 0, "angle_from_the_leaving_atom": 114}, {"atoms": "Ge2–O3", "group": "OH", "length_ang": 1.778, "bond_order": 0.76, "charge": -0.87, "hydrogen_bonds_accepted": 0, "angle_from_the_leaving_atom": 114}, {"atoms": "Ge2–O4", "group": "OH", "length_ang": 1.779, "bond_order": 0.77, "charge": -0.87, "hydrogen_bonds_accepted": 0, "angle_from_the_leaving_atom": 103}], "highest_filled_eV": -10.883, "lowest_empty_eV": 0.507}, "etchant_with_its_waters": {"molecules": "HF + H₃O⁺ + 3 H₂O", "highest_filled_eV": -12.274, "imaginary_modes_counted_as_real_per_cm": ["30i"]}}, "mechanism": "associative: the centre takes a new group, and the bond breaks afterwards", "lowest_path_found": [{"point": "the reactants' complex", "molecules": "Ge₂H₆O₄ + F⁻ + 2 H₃O⁺ + 2 H₂O", "free_energy_at_25_C_kJ_per_mol": {"ωB97M-V": 20.4, "PBE0-D3(BJ)": 13.5, "r²SCAN-D4": 15.6, "LC-ωPBE-D3(BJ)": 20.5, "ωB97M-V in C-PCM": 25.9}, "energy_without_thermal_terms_by_ωB97M-V_kJ_per_mol": -52.5, "centre": "Ge2", "centre's_charge": 1.79, "centre's_neighbours": [{"atoms": "Ge2–O5", "group": "O(Ge), which leaves", "length_ang": 1.769, "bond_order": 0.75, "charge": -0.9, "hydrogen_bonds_accepted": 1}, {"atoms": "Ge2–O1", "group": "OH", "length_ang": 1.76, "bond_order": 0.82, "charge": -0.88, "hydrogen_bonds_accepted": 0, "angle_from_the_leaving_atom": 110}, {"atoms": "Ge2–O3", "group": "OH", "length_ang": 1.791, "bond_order": 0.72, "charge": -0.82, "hydrogen_bonds_accepted": 1, "angle_from_the_leaving_atom": 105}, {"atoms": "Ge2–O4", "group": "OH", "length_ang": 1.77, "bond_order": 0.79, "charge": -0.86, "hydrogen_bonds_accepted": 0, "angle_from_the_leaving_atom": 113}]}, {"point": "saddle 1", "what": "Between the two ends of its descents, Ge2–F7 forms, H18 moves from O9 to O4 and H26 moves from F7 to O11.", "unstable_mode_per_cm": "170i", "that_mode_mostly_changes": ["O11–H26", "F7–H26", "Ge2–F7"], "free_energy_at_25_C_kJ_per_mol": {"ωB97M-V": 37.6, "PBE0-D3(BJ)": 38.8, "r²SCAN-D4": 31.0, "LC-ωPBE-D3(BJ)": 41.8, "ωB97M-V in C-PCM": 43.7}, "energy_without_thermal_terms_by_ωB97M-V_kJ_per_mol": -33.7, "centre": "Ge2", "centre's_charge": 1.76, "centre's_neighbours": [{"atoms": "Ge2–O5", "group": "O(Ge), which leaves", "length_ang": 1.769, "bond_order": 0.75, "charge": -0.91, "hydrogen_bonds_accepted": 1}, {"atoms": "Ge2–O1", "group": "OH", "length_ang": 1.776, "bond_order": 0.78, "charge": -0.86, "hydrogen_bonds_accepted": 0, "angle_from_the_leaving_atom": 118}, {"atoms": "Ge2–O3", "group": "OH", "length_ang": 1.776, "bond_order": 0.78, "charge": -0.86, "hydrogen_bonds_accepted": 0, "angle_from_the_leaving_atom": 115}, {"atoms": "Ge2–O4", "group": "OH", "length_ang": 1.829, "bond_order": 0.64, "charge": -0.81, "hydrogen_bonds_accepted": 1, "angle_from_the_leaving_atom": 98}, {"atoms": "Ge2–F7", "group": "F", "length_ang": 2.352, "bond_order": 0.17, "charge": -0.58, "hydrogen_bonds_accepted": 1, "angle_from_the_leaving_atom": 83}], "other_changing_bonds": [{"atoms": "O4–H18", "length_ang": 1.476, "bond_order": 0.21}, {"atoms": "F7–H26", "length_ang": 1.151, "bond_order": 0.4}, {"atoms": "O9–H18", "length_ang": 1.045, "bond_order": 0.61}, {"atoms": "O11–H26", "length_ang": 1.2, "bond_order": 0.43}]}, {"point": "intermediate 1", "what": "an adduct", "molecules": "Ge₂H₇O₄F + H₃O⁺ + 3 H₂O", "free_energy_at_25_C_kJ_per_mol": {"ωB97M-V": 6.1, "PBE0-D3(BJ)": 12.5, "r²SCAN-D4": 4.5, "LC-ωPBE-D3(BJ)": 15.1, "ωB97M-V in C-PCM": 9.1}, "energy_without_thermal_terms_by_ωB97M-V_kJ_per_mol": -78.7, "centre": "Ge2", "centre's_charge": 1.77, "centre's_neighbours": [{"atoms": "Ge2–O5", "group": "O(Ge), which leaves", "length_ang": 1.782, "bond_order": 0.72, "charge": -0.9, "hydrogen_bonds_accepted": 1}, {"atoms": "Ge2–O1", "group": "OH", "length_ang": 1.78, "bond_order": 0.78, "charge": -0.86, "hydrogen_bonds_accepted": 0, "angle_from_the_leaving_atom": 121}, {"atoms": "Ge2–O3", "group": "OH", "length_ang": 1.798, "bond_order": 0.73, "charge": -0.83, "hydrogen_bonds_accepted": 1, "angle_from_the_leaving_atom": 116}, {"atoms": "Ge2–O4", "group": "OH₂", "length_ang": 2.02, "bond_order": 0.39, "charge": -0.69, "hydrogen_bonds_accepted": 0, "angle_from_the_leaving_atom": 88}, {"atoms": "Ge2–F7", "group": "F", "length_ang": 1.86, "bond_order": 0.49, "charge": -0.6, "hydrogen_bonds_accepted": 1, "angle_from_the_leaving_atom": 93}]}, {"point": "saddle 2", "what": "Between the two ends of its descents, H22 moves from O1 to O9 and H26 moves from O11 to O5.", "unstable_mode_per_cm": "480i", "that_mode_mostly_changes": ["O11–H26", "O5–H26"], "free_energy_at_25_C_kJ_per_mol": {"ωB97M-V": 16.4, "PBE0-D3(BJ)": 19.6, "r²SCAN-D4": 8.2, "LC-ωPBE-D3(BJ)": 22.8, "ωB97M-V in C-PCM": 19.1}, "energy_without_thermal_terms_by_ωB97M-V_kJ_per_mol": -59.6, "centre": "Ge2", "centre's_charge": 1.77, "centre's_neighbours": [{"atoms": "Ge2–O5", "group": "OH(Ge), which leaves", "length_ang": 1.845, "bond_order": 0.6, "charge": -0.82, "hydrogen_bonds_accepted": 0}, {"atoms": "Ge2–O1", "group": "OH", "length_ang": 1.878, "bond_order": 0.56, "charge": -0.81, "hydrogen_bonds_accepted": 1, "angle_from_the_leaving_atom": 93}, {"atoms": "Ge2–O3", "group": "OH", "length_ang": 1.794, "bond_order": 0.76, "charge": -0.87, "hydrogen_bonds_accepted": 0, "angle_from_the_leaving_atom": 117}, {"atoms": "Ge2–O4", "group": "OH", "length_ang": 1.805, "bond_order": 0.71, "charge": -0.84, "hydrogen_bonds_accepted": 1, "angle_from_the_leaving_atom": 116}, {"atoms": "Ge2–F7", "group": "F", "length_ang": 1.869, "bond_order": 0.48, "charge": -0.63, "hydrogen_bonds_accepted": 0, "angle_from_the_leaving_atom": 88}], "other_changing_bonds": [{"atoms": "O1–H22", "length_ang": 1.373, "bond_order": 0.28}, {"atoms": "O5–H26", "length_ang": 1.175, "bond_order": 0.45}, {"atoms": "O9–H22", "length_ang": 1.087, "bond_order": 0.55}, {"atoms": "O11–H26", "length_ang": 1.245, "bond_order": 0.38}]}, {"point": "intermediate 2", "what": "an adduct", "molecules": "Ge₂H₇O₄F + H₃O⁺ + 3 H₂O", "free_energy_at_25_C_kJ_per_mol": {"ωB97M-V": 1.3, "PBE0-D3(BJ)": 8.5, "r²SCAN-D4": 0.3, "LC-ωPBE-D3(BJ)": 10.5, "ωB97M-V in C-PCM": 2.6}, "energy_without_thermal_terms_by_ωB97M-V_kJ_per_mol": -81.8, "centre": "Ge2", "centre's_charge": 1.78, "centre's_neighbours": [{"atoms": "Ge2–O5", "group": "OH(Ge), which leaves", "length_ang": 1.946, "bond_order": 0.46, "charge": -0.78, "hydrogen_bonds_accepted": 0}, {"atoms": "Ge2–O1", "group": "OH", "length_ang": 1.782, "bond_order": 0.77, "charge": -0.85, "hydrogen_bonds_accepted": 0, "angle_from_the_leaving_atom": 87}, {"atoms": "Ge2–O3", "group": "OH", "length_ang": 1.811, "bond_order": 0.69, "charge": -0.82, "hydrogen_bonds_accepted": 1, "angle_from_the_leaving_atom": 91}, {"atoms": "Ge2–O4", "group": "OH", "length_ang": 1.802, "bond_order": 0.71, "charge": -0.84, "hydrogen_bonds_accepted": 1, "angle_from_the_leaving_atom": 89}, {"atoms": "Ge2–F7", "group": "F", "length_ang": 1.866, "bond_order": 0.48, "charge": -0.6, "hydrogen_bonds_accepted": 1, "angle_from_the_leaving_atom": 180}]}, {"point": "saddle 3", "what": "Between the two ends of its descents, Ge2–O5 breaks.", "unstable_mode_per_cm": "45i", "that_mode_mostly_changes": ["Ge2–O5"], "free_energy_at_25_C_kJ_per_mol": {"ωB97M-V": 26.4, "PBE0-D3(BJ)": 28.0, "r²SCAN-D4": 25.7, "LC-ωPBE-D3(BJ)": 33.4, "ωB97M-V in C-PCM": 34.0}, "energy_without_thermal_terms_by_ωB97M-V_kJ_per_mol": -52.8, "centre": "Ge2", "centre's_charge": 1.84, "centre's_neighbours": [{"atoms": "Ge2–O5", "group": "OH(Ge), which leaves", "length_ang": 2.928, "bond_order": 0.05, "charge": -0.83, "hydrogen_bonds_accepted": 2}, {"atoms": "Ge2–O1", "group": "OH", "length_ang": 1.772, "bond_order": 0.77, "charge": -0.83, "hydrogen_bonds_accepted": 1, "angle_from_the_leaving_atom": 67}, {"atoms": "Ge2–O3", "group": "OH", "length_ang": 1.761, "bond_order": 0.81, "charge": -0.84, "hydrogen_bonds_accepted": 0, "angle_from_the_leaving_atom": 83}, {"atoms": "Ge2–O4", "group": "OH", "length_ang": 1.772, "bond_order": 0.76, "charge": -0.83, "hydrogen_bonds_accepted": 1, "angle_from_the_leaving_atom": 81}, {"atoms": "Ge2–F7", "group": "F", "length_ang": 1.754, "bond_order": 0.64, "charge": -0.57, "hydrogen_bonds_accepted": 0, "angle_from_the_leaving_atom": 169}]}, {"point": "the products' complex", "molecules": "GeH₃O₃F + GeH₄O + H₃O⁺ + 3 H₂O", "free_energy_at_25_C_kJ_per_mol": {"ωB97M-V": 10.8, "PBE0-D3(BJ)": 7.5, "r²SCAN-D4": 9.1, "LC-ωPBE-D3(BJ)": 15.3, "ωB97M-V in C-PCM": 11.0}, "energy_without_thermal_terms_by_ωB97M-V_kJ_per_mol": -61.4, "centre": "Ge2", "centre's_charge": 1.85, "centre's_neighbours": [{"atoms": "Ge2–O5", "group": "OH(Ge), which leaves", "length_ang": 3.636, "bond_order": 0, "charge": -0.78, "hydrogen_bonds_accepted": 2}, {"atoms": "Ge2–O1", "group": "OH", "length_ang": 1.778, "bond_order": 0.74, "charge": -0.84, "hydrogen_bonds_accepted": 1}, {"atoms": "Ge2–O3", "group": "OH", "length_ang": 1.75, "bond_order": 0.83, "charge": -0.88, "hydrogen_bonds_accepted": 0}, {"atoms": "Ge2–O4", "group": "OH", "length_ang": 1.753, "bond_order": 0.83, "charge": -0.88, "hydrogen_bonds_accepted": 0}, {"atoms": "Ge2–F7", "group": "F", "length_ang": 1.759, "bond_order": 0.63, "charge": -0.58, "hydrogen_bonds_accepted": 0}]}], "barrier": {"at_25_C_kJ_per_mol": {"ωB97M-V": 37.6, "PBE0-D3(BJ)": 38.8, "r²SCAN-D4": 31.0, "LC-ωPBE-D3(BJ)": 41.8, "ωB97M-V in C-PCM": 43.7}, "range_over_the_methods_kJ_per_mol": 12.7, "that_range_as_percent_of_ωB97M-V's_barrier": 34, "by_ωB97M-V_it_runs": "from the separate reactants to saddle 1", "its_parts_by_ωB97M-V_kJ_per_mol": {"energy_in_a_vacuum": -88.8, "the_continuum": 55.1, "zero_point_energy": 10.3, "thermal_enthalpy": -3.3, "minus_T_times_entropy": 64.3}, "the_same_rise_by_the_structures'_B3LYP-D4_kJ_per_mol": 34.9}, "rates": [{"celsius": 25, "barrier_by_ωB97M-V_kJ_per_mol": 37.6, "log10_of_the_rate_per_second_with_1_mol_per_L_of_etchant_with_its_parts_together": {"ωB97M-V": 6.2, "PBE0-D3(BJ)": 6.0, "r²SCAN-D4": 7.4, "LC-ωPBE-D3(BJ)": 5.5, "ωB97M-V in C-PCM": 5.1}}, {"celsius": 80, "barrier_by_ωB97M-V_kJ_per_mol": 49.7, "log10_of_the_rate_per_second_with_1_mol_per_L_of_etchant_with_its_parts_together": {"ωB97M-V": 5.5, "PBE0-D3(BJ)": 5.3, "r²SCAN-D4": 6.5, "LC-ωPBE-D3(BJ)": 4.9, "ωB97M-V in C-PCM": 4.6}}], "another_path": {"mechanism": "associative: the centre takes a new group, and the bond breaks afterwards", "points": ["the reactants' complex", {"point": "saddle 4", "what": "Between the two ends of its descents, Ge2–F7 forms and H18 moves from F7 to O9.", "unstable_mode_per_cm": "178i", "that_mode_mostly_changes": ["F7–H18", "O9–H18", "Ge2–F7"], "free_energy_at_25_C_kJ_per_mol": {"ωB97M-V": 37.9, "PBE0-D3(BJ)": 40.5, "r²SCAN-D4": 32.6, "LC-ωPBE-D3(BJ)": 44.9, "ωB97M-V in C-PCM": 47.3}, "energy_without_thermal_terms_by_ωB97M-V_kJ_per_mol": -41.9, "centre": "Ge2", "centre's_charge": 1.75, "centre's_neighbours": [{"atoms": "Ge2–O5", "group": "O(Ge), which leaves", "length_ang": 1.775, "bond_order": 0.74, "charge": -0.89, "hydrogen_bonds_accepted": 1}, {"atoms": "Ge2–O1", "group": "OH", "length_ang": 1.816, "bond_order": 0.68, "charge": -0.85, "hydrogen_bonds_accepted": 1, "angle_from_the_leaving_atom": 98}, {"atoms": "Ge2–O3", "group": "OH", "length_ang": 1.799, "bond_order": 0.72, "charge": -0.83, "hydrogen_bonds_accepted": 1, "angle_from_the_leaving_atom": 114}, {"atoms": "Ge2–O4", "group": "OH", "length_ang": 1.775, "bond_order": 0.79, "charge": -0.86, "hydrogen_bonds_accepted": 0, "angle_from_the_leaving_atom": 119}, {"atoms": "Ge2–F7", "group": "F", "length_ang": 2.315, "bond_order": 0.18, "charge": -0.57, "hydrogen_bonds_accepted": 1, "angle_from_the_leaving_atom": 82}], "other_changing_bonds": [{"atoms": "F7–H18", "length_ang": 1.156, "bond_order": 0.39}, {"atoms": "O9–H18", "length_ang": 1.194, "bond_order": 0.43}]}, {"point": "intermediate 3", "what": "an adduct", "molecules": "Ge₂H₆O₄F⁻ + 2 H₃O⁺ + 2 H₂O", "free_energy_at_25_C_kJ_per_mol": {"ωB97M-V": 30.3, "PBE0-D3(BJ)": 32.3, "r²SCAN-D4": 21.8, "LC-ωPBE-D3(BJ)": 36.8, "ωB97M-V in C-PCM": 38.3}, "energy_without_thermal_terms_by_ωB97M-V_kJ_per_mol": -56.5, "centre": "Ge2", "centre's_charge": 1.76, "centre's_neighbours": [{"atoms": "Ge2–O5", "group": "O(Ge), which leaves", "length_ang": 1.816, "bond_order": 0.66, "charge": -0.89, "hydrogen_bonds_accepted": 1}, {"atoms": "Ge2–O1", "group": "OH", "length_ang": 1.802, "bond_order": 0.74, "charge": -0.88, "hydrogen_bonds_accepted": 0, "angle_from_the_leaving_atom": 119}, {"atoms": "Ge2–O3", "group": "OH", "length_ang": 1.861, "bond_order": 0.6, "charge": -0.86, "hydrogen_bonds_accepted": 1, "angle_from_the_leaving_atom": 95}, {"atoms": "Ge2–O4", "group": "OH", "length_ang": 1.831, "bond_order": 0.65, "charge": -0.81, "hydrogen_bonds_accepted": 1, "angle_from_the_leaving_atom": 117}, {"atoms": "Ge2–F7", "group": "F", "length_ang": 1.887, "bond_order": 0.46, "charge": -0.64, "hydrogen_bonds_accepted": 0, "angle_from_the_leaving_atom": 90}]}, {"point": "saddle 5", "what": "Between the two ends of its descents, H26 moves from O11 to O5.", "unstable_mode_per_cm": "597i", "that_mode_mostly_changes": ["O5–H26", "O11–H26"], "free_energy_at_25_C_kJ_per_mol": {"ωB97M-V": 24.0, "PBE0-D3(BJ)": 26.2, "r²SCAN-D4": 15.1, "LC-ωPBE-D3(BJ)": 30.4, "ωB97M-V in C-PCM": 34.0}, "energy_without_thermal_terms_by_ωB97M-V_kJ_per_mol": -57.4, "note": "By ωB97M-V, with the thermal terms, it lies under a neighbouring minimum, and so is no barrier from that side.", "centre": "Ge2", "centre's_charge": 1.77, "centre's_neighbours": [{"atoms": "Ge2–O5", "group": "O(Ge), which leaves", "length_ang": 1.839, "bond_order": 0.61, "charge": -0.83, "hydrogen_bonds_accepted": 1}, {"atoms": "Ge2–O1", "group": "OH", "length_ang": 1.798, "bond_order": 0.75, "charge": -0.88, "hydrogen_bonds_accepted": 0, "angle_from_the_leaving_atom": 118}, {"atoms": "Ge2–O3", "group": "OH", "length_ang": 1.851, "bond_order": 0.62, "charge": -0.85, "hydrogen_bonds_accepted": 1, "angle_from_the_leaving_atom": 94}, {"atoms": "Ge2–O4", "group": "OH", "length_ang": 1.825, "bond_order": 0.66, "charge": -0.81, "hydrogen_bonds_accepted": 1, "angle_from_the_leaving_atom": 116}, {"atoms": "Ge2–F7", "group": "F", "length_ang": 1.878, "bond_order": 0.47, "charge": -0.63, "hydrogen_bonds_accepted": 0, "angle_from_the_leaving_atom": 88}], "other_changing_bonds": [{"atoms": "O5–H26", "length_ang": 1.222, "bond_order": 0.4}, {"atoms": "O11–H26", "length_ang": 1.201, "bond_order": 0.43}]}, "intermediate 2", "saddle 3", "the products' complex"], "barrier_at_25_C_kJ_per_mol": {"ωB97M-V": 37.9, "PBE0-D3(BJ)": 40.5, "r²SCAN-D4": 32.6, "LC-ωPBE-D3(BJ)": 44.9, "ωB97M-V in C-PCM": 47.3}}, "a_third_path": {"mechanism": "associative: the centre takes a new group, and the bond breaks afterwards", "points": ["the reactants' complex", {"point": "saddle 6", "what": "Between the two ends of its descents, Ge2–F7 forms, H13 moves from O11 to O9, H20 moves from F7 to O11 and H27 moves from O10 to O5.", "unstable_mode_per_cm": "152i", "that_mode_mostly_changes": ["F7–H20", "Ge2–F7", "O11–H20"], "free_energy_at_25_C_kJ_per_mol": {"ωB97M-V": 39.7, "PBE0-D3(BJ)": 41.4, "r²SCAN-D4": 32.9, "LC-ωPBE-D3(BJ)": 45.3, "ωB97M-V in C-PCM": 46.9}, "energy_without_thermal_terms_by_ωB97M-V_kJ_per_mol": -33.2, "centre": "Ge2", "centre's_charge": 1.76, "centre's_neighbours": [{"atoms": "Ge2–O5", "group": "O(Ge), which leaves", "length_ang": 1.79, "bond_order": 0.7, "charge": -0.89, "hydrogen_bonds_accepted": 1}, {"atoms": "Ge2–O1", "group": "OH", "length_ang": 1.772, "bond_order": 0.79, "charge": -0.85, "hydrogen_bonds_accepted": 0, "angle_from_the_leaving_atom": 103}, {"atoms": "Ge2–O3", "group": "OH", "length_ang": 1.786, "bond_order": 0.74, "charge": -0.84, "hydrogen_bonds_accepted": 1, "angle_from_the_leaving_atom": 100}, {"atoms": "Ge2–O4", "group": "OH", "length_ang": 1.789, "bond_order": 0.73, "charge": -0.83, "hydrogen_bonds_accepted": 1, "angle_from_the_leaving_atom": 99}, {"atoms": "Ge2–F7", "group": "F", "length_ang": 2.462, "bond_order": 0.14, "charge": -0.61, "hydrogen_bonds_accepted": 1, "angle_from_the_leaving_atom": 177}], "other_changing_bonds": [{"atoms": "O5–H27", "length_ang": 1.449, "bond_order": 0.22}, {"atoms": "F7–H20", "length_ang": 1.184, "bond_order": 0.37}, {"atoms": "O10–H27", "length_ang": 1.055, "bond_order": 0.6}, {"atoms": "O11–H13", "length_ang": 1.023, "bond_order": 0.66}, {"atoms": "O11–H20", "length_ang": 1.17, "bond_order": 0.46}]}, "intermediate 2", "saddle 3", "the products' complex"], "barrier_at_25_C_kJ_per_mol": {"ωB97M-V": 39.7, "PBE0-D3(BJ)": 41.4, "r²SCAN-D4": 32.9, "LC-ωPBE-D3(BJ)": 45.3, "ωB97M-V in C-PCM": 46.9}}, "net_reaction": {"about": "That bond's reaction with the neutral reagent, between separate molecules in the continuum with no explicit water, each at 1 mol/L but for water, which is pure. Against eight measured equilibria, ωB97M-V's net reactions are 28 kJ/mol (109%) too favourable for the four in which HF replaces a borate's OH, and 6 (47%) off on average for the rest. Against the NBS tables (Wagman et al., J. Phys. Chem. Ref. Data 11, Suppl. 2, 1982), ωB97M-V in SMD hydrates a lone HF 14 kJ/mol (43%) too weakly, and a water 4 kJ/mol (16%) too strongly, which by itself makes the side with HF too high.", "smiles": "F + [OH][Ge]([OH])([OH])[O][GeH3] >> [OH][GeH3] + [OH][Ge]([OH])([OH])[F]", "free_energy_at_25_C_kJ_per_mol": {"ωB97M-V": -23.3, "PBE0-D3(BJ)": -22.5, "r²SCAN-D4": -26.0, "LC-ωPBE-D3(BJ)": -22.1, "CCSD(T)": -18.2, "ωB97M-V in C-PCM": -18.5}, "energy_without_thermal_terms_by_ωB97M-V_kJ_per_mol": -16.6}, "other_saddles_or_held_points": {"about": "These are the structures' own B3LYP-D4 energies, with no thermal terms, above the reactants' complex. None is on the paths above.", "list": [{"between": ["intermediate 2", "an adduct"], "is_a_saddle": true, "energy_kJ_per_mol": 5.3, "changing_bonds_ang": ["O–H 1.20", "O–H 1.22"]}, {"between": ["intermediate 1", "an adduct"], "is_a_saddle": true, "energy_kJ_per_mol": 7.3, "changing_bonds_ang": ["O–H 1.18", "O–H 1.23"]}, {"between": ["intermediate 3", "intermediate 1"], "is_a_saddle": true, "energy_kJ_per_mol": 20.8, "changing_bonds_ang": ["O–H 1.40", "O–H 1.07", "O–H 1.15", "O–H 1.28"]}, {"between": ["the products' complex", "an adduct"], "is_a_saddle": true, "energy_kJ_per_mol": 50.4, "changing_bonds_ang": ["Ge–O 2.48", "O–H 1.71", "O–H 1.33", "O–H 1.11"]}]}, "starts_in_the_search": 9167, "series": ["Ge–OGeH₃, with OH or Cl on the centre, in which what changes is the number of Cl groups on the centre", "Ge(OH)–OGeH₃, with OH or OGeH₃ on the centre, in which what changes is the number of OGeH₃ groups on the centre", "Ge–OGeH₃, with GeH₃ or OH on the centre, in which what changes is the number of OH groups on the centre", "Ge(OH)₃ bound to a bridge or a halogen, in which what changes is the group that leaves", "Ge(OH)₃–OGeH₃ with each etchant"], "structures_ang": {"the separate cluster": ["O 0.751 0.957 1.778", "Ge 0.518 -0.441 0.703", "O 2.046 -0.387 -0.206", "O 0.277 -1.965 1.586", "O -0.917 -0.340 -0.299", "Ge -1.359 0.875 -1.596", "H -0.001 1.093 2.377", "H 2.109 -1.090 -0.872", "H 0.998 -2.139 2.215", "H -2.833 0.562 -1.876", "H -1.140 2.277 -1.008", "H -0.447 0.598 -2.801"], "the reactants' complex": ["O 1.910 0.435 -1.397", "Ge 1.778 -0.800 -0.150", "O 0.460 -1.975 -0.451", "O 3.267 -1.754 -0.095", "O 1.368 -0.058 1.403", "Ge 1.592 -0.738 3.109", "F -2.446 0.244 1.417", "O -2.054 -1.173 -0.472", "O -0.525 1.701 1.163", "O -2.235 0.468 -2.545", "O -0.309 2.048 -1.404", "H 1.125 1.039 -1.428", "H 0.614 -2.536 -1.231", "H 4.066 -1.202 -0.058", "H 0.668 0.156 3.940", "H 3.078 -0.568 3.442", "H 1.149 -2.206 3.055", "H -2.241 -0.552 0.395", "H -1.029 1.572 -1.886", "H -2.151 -0.591 -1.285", "H -1.095 -1.481 -0.449", "H 0.255 1.069 1.312", "H -1.386 1.107 1.304", "H -3.119 0.850 -2.675", "H -1.996 0.078 -3.403", "H -0.487 1.929 0.175", "H -0.257 2.938 -1.787"], "saddle 1": ["O -3.093 -0.853 -0.821", "Ge -1.603 -0.075 -0.249", "O -1.605 0.813 1.289", "O -1.554 1.349 -1.395", "O -0.057 -0.812 -0.694", "Ge 0.591 -1.082 -2.393", "F -1.723 -1.890 1.243", "O 1.569 2.243 1.002", "O 0.577 2.687 -1.250", "O 1.711 -0.475 1.276", "O 0.113 -2.003 2.703", "H -3.288 -1.642 -0.289", "H -1.738 0.217 2.044", "H -2.352 1.901 -1.378", "H -0.621 -1.329 -3.299", "H 1.373 0.182 -2.772", "H 1.493 -2.311 -2.230", "H -0.320 2.155 -1.327", "H 1.694 1.271 1.158", "H 2.585 -0.842 1.072", "H 2.447 2.645 1.092", "H 1.175 2.343 -1.938", "H 1.017 2.484 -0.307", "H 1.148 -0.634 0.470", "H 0.829 -1.450 2.256", "H -0.828 -1.986 1.958", "H 0.460 -2.908 2.779"], "intermediate 1": ["O -2.986 -0.762 -0.887", "Ge -1.432 -0.354 -0.121", "O -1.311 0.885 1.176", "O -1.352 1.153 -1.464", "O 0.107 -0.956 -0.789", "Ge 0.529 -1.334 -2.544", "F -1.549 -1.730 1.124", "O 1.266 1.800 1.280", "O 0.841 2.508 -1.349", "O 1.936 -0.681 0.981", "O 0.617 -1.937 2.772", "H -3.396 -1.519 -0.438", "H -1.484 0.477 2.041", "H -2.114 1.756 -1.449", "H -0.785 -1.721 -3.230", "H 1.162 -0.064 -3.125", "H 1.521 -2.495 -2.415", "H -0.505 1.726 -1.428", "H 1.522 2.359 2.031", "H 1.284 -0.839 0.204", "H 0.301 1.603 1.381", "H 0.719 3.461 -1.482", "H 1.121 2.406 -0.409", "H 1.816 0.308 1.189", "H 1.506 -1.201 1.760", "H -0.225 -1.991 2.268", "H 0.893 -2.855 2.923"], "saddle 2": ["O -0.124 -1.626 0.914", "Ge -1.627 -0.504 0.828", "O -2.710 -1.930 0.930", "O -0.943 0.445 2.204", "O -1.194 0.101 -0.860", "Ge -2.414 0.835 -2.073", "F -3.117 0.625 0.795", "O 1.461 1.515 1.503", "O 2.228 -0.953 1.169", "O 2.956 -0.875 -1.387", "O 1.013 1.050 -1.137", "H -0.190 -2.375 0.301", "H -3.637 -1.645 0.889", "H -1.575 1.134 2.465", "H -1.617 0.765 -3.379", "H -3.622 -0.099 -2.035", "H -2.698 2.268 -1.616", "H 1.809 2.240 2.045", "H 0.575 1.262 1.870", "H 1.250 1.386 -0.234", "H 2.136 0.027 1.388", "H 1.194 -1.270 1.058", "H 2.617 -0.990 0.246", "H 3.851 -0.587 -1.631", "H 2.787 -1.677 -1.909", "H -0.104 0.516 -0.999", "H 1.693 0.362 -1.346"], "intermediate 2": ["O -1.595 0.204 2.505", "Ge -0.920 0.027 0.866", "O -0.480 -1.603 0.211", "O -0.562 1.454 -0.175", "O 0.840 0.208 1.674", "Ge 1.314 0.686 3.419", "F -2.611 -0.158 0.098", "O 1.200 0.668 -2.112", "O -0.286 -1.426 -2.374", "O 2.806 -0.034 0.017", "O -2.689 -0.599 -2.584", "H -2.564 0.164 2.489", "H -2.801 0.233 -3.071", "H -1.358 1.711 -0.669", "H 0.628 2.028 3.672", "H 0.814 -0.458 4.301", "H 2.839 0.772 3.316", "H 0.347 -1.929 0.604", "H 1.400 1.296 -2.824", "H -2.799 -0.367 -1.634", "H 0.594 1.129 -1.478", "H 0.329 -0.614 -2.427", "H -0.322 -1.626 -1.376", "H 3.100 -0.956 -0.051", "H 2.388 0.173 -0.851", "H -1.241 -1.085 -2.579", "H 1.630 0.104 1.034"], "saddle 3": ["O -1.969 0.338 0.609", "Ge -1.457 -1.349 0.779", "O -0.883 -1.842 2.370", "O -0.492 -1.966 -0.574", "O 0.789 0.525 0.918", "Ge 1.402 1.492 2.351", "F -2.979 -2.209 0.630", "O 2.033 -1.830 0.205", "O -2.558 0.981 -2.032", "O -0.408 -0.260 -2.556", "O 1.402 1.398 -1.665", "H -1.148 0.868 0.714", "H 2.318 1.218 -1.936", "H 0.475 -2.058 -0.310", "H 2.922 1.648 2.190", "H 1.015 0.609 3.543", "H 0.671 2.844 2.348", "H -0.138 -1.300 2.684", "H 0.322 0.389 -2.282", "H 1.028 0.927 0.052", "H 1.776 -0.972 0.619", "H -2.543 0.804 -1.062", "H -3.367 0.560 -2.364", "H -1.307 0.247 -2.435", "H -0.420 -0.979 -1.840", "H 1.242 2.328 -1.899", "H 2.273 -2.412 0.942"], "the products' complex": ["O -1.912 -2.111 -1.025", "Ge -2.464 -0.899 0.154", "O -1.473 -1.051 1.588", "O -2.738 0.693 -0.526", "O 0.592 0.642 1.381", "Ge 1.333 1.375 2.904", "F -4.068 -1.419 0.655", "O 0.705 -2.882 -0.818", "O 1.875 -0.672 -0.389", "O 1.271 0.881 -2.430", "O -0.451 2.106 -0.635", "H -2.285 -1.989 -1.915", "H 0.139 1.802 -1.364", "H -1.906 1.238 -0.596", "H 2.453 2.317 2.442", "H 1.844 0.145 3.658", "H 0.196 2.108 3.626", "H -0.688 -0.433 1.566", "H 1.402 -0.181 0.385", "H 0.206 1.315 0.762", "H -0.256 -2.670 -0.904", "H 0.772 -3.499 -0.072", "H 1.703 -0.115 -1.211", "H 0.843 0.427 -3.175", "H 2.004 1.385 -2.822", "H -0.501 3.072 -0.703", "H 1.405 -1.587 -0.533"], "saddle 4": ["O -1.496 -1.748 1.304", "Ge -1.468 -0.377 0.113", "O -1.199 1.031 1.198", "O -3.068 -0.567 -0.631", "O -0.028 -0.885 -0.791", "Ge 0.170 -1.115 -2.610", "F -1.423 1.350 -1.427", "O 1.356 1.908 0.976", "O 0.591 2.560 -1.471", "O 2.007 -0.609 0.743", "O 0.873 -1.818 2.663", "H -2.280 -1.730 1.877", "H -1.356 0.760 2.119", "H -3.222 0.128 -1.291", "H -1.239 -1.229 -3.200", "H 0.948 0.105 -3.116", "H 0.979 -2.413 -2.707", "H -0.434 1.948 -1.465", "H 1.686 2.548 1.627", "H 1.276 -0.773 0.045", "H 0.414 1.705 1.213", "H 1.178 2.169 -2.140", "H 1.021 2.397 -0.579", "H 1.924 0.381 0.929", "H 1.645 -1.108 1.581", "H -0.027 -1.884 2.249", "H 1.174 -2.732 2.790"], "intermediate 3": ["O -3.236 -0.115 1.585", "Ge -1.624 -0.377 0.824", "O -0.819 0.823 1.997", "O -0.409 -1.637 1.362", "O -1.208 0.564 -0.671", "Ge -1.963 0.285 -2.331", "F -2.393 -1.724 -0.251", "O 1.696 1.372 1.662", "O 2.057 -1.115 1.105", "O 2.392 -0.761 -1.505", "O 1.109 1.480 -0.866", "H -3.901 -0.665 1.141", "H -1.347 1.632 2.072", "H -0.613 -2.483 0.932", "H -3.483 0.253 -2.143", "H -1.489 1.524 -3.104", "H -1.385 -1.012 -2.909", "H 0.725 1.243 1.917", "H 2.112 1.974 2.298", "H 1.441 1.610 0.079", "H 2.090 -0.146 1.413", "H 1.054 -1.376 1.211", "H 2.243 -1.087 0.117", "H 3.299 -0.723 -1.853", "H 1.908 -1.366 -2.093", "H 0.113 1.127 -0.767", "H 1.630 0.700 -1.223"], "saddle 5": ["O -3.243 -0.181 1.566", "Ge -1.612 -0.437 0.854", "O -0.830 0.736 2.054", "O -0.410 -1.712 1.365", "O -1.141 0.549 -0.625", "Ge -1.633 0.140 -2.378", "F -2.350 -1.707 -0.316", "O 1.718 1.258 1.847", "O 2.034 -1.104 0.912", "O 2.137 -0.516 -1.656", "O 0.965 1.736 -0.678", "H -3.900 -0.710 1.086", "H -1.349 1.550 2.134", "H -0.622 -2.552 0.925", "H -3.158 0.062 -2.400", "H -1.078 1.361 -3.123", "H -0.912 -1.156 -2.760", "H 0.748 1.116 2.076", "H 2.154 1.686 2.599", "H 1.345 1.770 0.238", "H 2.072 -0.175 1.340", "H 1.065 -1.413 1.088", "H 2.115 -0.957 -0.083", "H 2.985 -0.609 -2.120", "H 1.483 -0.985 -2.203", "H -0.099 1.186 -0.592", "H 1.516 1.062 -1.153"], "saddle 6": ["O -1.634 0.769 2.328", "Ge -0.619 0.270 0.964", "O -0.608 -1.469 0.557", "O -0.523 1.405 -0.417", "O 1.041 0.454 1.608", "Ge 1.576 0.838 3.334", "F -2.857 0.019 -0.032", "O 1.442 0.638 -2.117", "O -0.205 -1.665 -2.240", "O 2.824 0.024 -0.094", "O -2.623 -0.727 -2.251", "H -2.574 0.712 2.090", "H -1.678 -1.114 -2.321", "H -1.388 1.481 -0.855", "H 1.078 2.256 3.638", "H 0.943 -0.230 4.234", "H 3.100 0.733 3.234", "H -1.516 -1.793 0.432", "H 1.791 1.299 -2.736", "H -2.778 -0.373 -1.146", "H 0.703 1.069 -1.615", "H 0.410 -0.930 -2.445", "H -0.156 -1.737 -1.262", "H 3.044 -0.925 -0.105", "H 2.346 0.257 -0.989", "H -3.244 -1.446 -2.456", "H 2.105 0.184 0.661"]}, "run_times": ["search by a learned potential (OrbMol-v2) plus a model of solvation (27 atoms): 845 s on 32 vCPUs (AMD EPYC).", "convergence of saddles, with the descents to their ends, by B3LYP-D4 in C-PCM water, in PySCF, 10 runs (27 atoms): 274 to 1,042 s each on 8 vCPUs (AMD EPYC, Intel Xeon).", "relaxation of the lowest candidates by B3LYP-D4 in C-PCM water, in PySCF, 7 runs (27 atoms): 99 to 772 s each on 8 vCPUs (AMD EPYC, Intel Xeon).", "vibrations by B3LYP-D4 in C-PCM water, in PySCF, 11 runs (27 atoms): 464 to 844 s each on 32 vCPUs (AMD EPYC, Intel Xeon).", "def2-TZVPD single points in PySCF, in four functionals in SMD water, and in ωB97M-V also in C-PCM and a vacuum, 12 runs (27 atoms): 510 to 876 s each on 8 vCPUs (AMD EPYC, Intel Xeon).", "search by a learned potential (OrbMol-v2) plus a model of solvation, 2 runs (12 to 15 atoms): 112 to 392 s each on 16 vCPUs (AMD EPYC).", "relaxation of the lowest candidates by B3LYP-D4 in C-PCM water, in PySCF, 5 runs (2 to 15 atoms): 12 to 258 s each on 4 vCPUs (AMD EPYC, Intel Xeon).", "vibrations by B3LYP-D4 in C-PCM water, in PySCF (12 atoms): 163 s on 16 vCPUs (AMD EPYC).", "vibrations by B3LYP-D4 in C-PCM water, in PySCF, 4 runs (2 to 15 atoms): 7 to 311 s each on 4 vCPUs (AMD EPYC).", "search by a learned potential (OrbMol-v2) plus a model of solvation, 3 runs (2 to 8 atoms): 11 to 182 s each on 4 vCPUs (AMD EPYC).", "def2-TZVPD single points in PySCF, in four functionals in SMD water, and in ωB97M-V also in C-PCM and a vacuum, 5 runs (2 to 15 atoms): 11 to 203 s each on 4 vCPUs (AMD EPYC)."]}